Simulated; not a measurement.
{"series": "The Σ59 (7-13)[11-2] symmetric tilt boundary in rock salt crystals", "what_changes": "the crystal", "about": "These values are gathered from the members' own records, and the series may have further members that aren't given here. A pair of members is compared in the methods that have both. The methods disagree on it if two put it in opposite orders, each by more than any stated margin, and it's otherwise too close to tell if one is within that margin. Signs are counted likewise. A percentage is null where the mean size is within the margin. Agreement between methods doesn't show that they're right.", "quantities": [{"quantity": "the boundary's energy, in J/m²", "methods_and_checks": [{"for": ["HfN", "TiC", "TiN", "ZrN"], "about": "DFT at 0 K in the DFT code, on the lowest form that a search with potentials found, but for any that was set aside. r²SCAN relaxed it, and PBEsol and RPBE are single points, scaled to their own bulk volumes. The boundary has the crystal's own composition. The parted faces keep the boundary's repeat, or a small multiple of it, with no larger reconstruction, and may keep part of the boundary. A larger repeat or a further search may find a weaker cut. Our energies of conducting compounds' boundaries have no lab check, as we found no usable measurement."}, {"for": ["MgO"], "about": "DFT at 0 K in the DFT code, on the lowest form that a search with potentials found, but for any that was set aside. r²SCAN relaxed it, and HSE06 and PBEsol are single points, scaled to their own bulk volumes. The boundary has the crystal's own composition. The parted faces keep the boundary's repeat, with no larger reconstruction, and may keep part of the boundary. A larger repeat or a further search may find a weaker cut. Too few measurements could be compared to pass or fail our energies of oxides' boundaries. The mean error of r²SCAN was 0.83 J/m² for 2 loosely measured polycrystals, MgO and Al₂O₃ (45% of their size). Two or three ordered boundaries stood for each."}, {"for": ["TaC"], "about": "DFT at 0 K in the DFT code, on the lowest form that a search with potentials found, but for any that was set aside. r²SCAN relaxed it, and PBEsol and RPBE are single points, scaled to their own bulk volumes. The boundary has the crystal's own composition. The parted faces keep the boundary's repeat, with no larger reconstruction, and may keep part of the boundary. A larger repeat or a further search may find a weaker cut. Our energies of conducting compounds' boundaries have no lab check, as we found no usable measurement."}], "members": [{"member": "HfN", "r²SCAN": 1.984, "PBEsol": 2.284, "RPBE": 1.72}, {"member": "MgO", "r²SCAN": 2.282, "HSE06": 2.162, "PBEsol": 2.162}, {"member": "TaC", "r²SCAN": 2.352, "PBEsol": 2.463, "RPBE": 2.148}, {"member": "TiC", "r²SCAN": 2.437, "PBEsol": 2.382, "RPBE": 2.102}, {"member": "TiN", "r²SCAN": 2.376, "PBEsol": 2.514, "RPBE": 1.982}, {"member": "ZrN", "r²SCAN": 2.276, "PBEsol": 2.514, "RPBE": 2.012}], "agreement": {"margin": 0.02, "all methods": {"on_each_member's_sign": {"agree": 6, "disagree": 0}, "on_each_pair's_order": {"agree": 7, "disagree": 7, "too_close_to_tell": 1}}, "PBEsol against r²SCAN": {"on_each_member's_sign": {"agree": 6, "disagree": 0}, "on_each_pair's_order": {"agree": 8, "disagree": 5, "too_close_to_tell": 2}, "mean_difference": 0.102, "mean_absolute_difference_as_percent_of_the_mean_size": 7.0, "mean_absolute_difference_in_changes_between_members_as_percent_of_their_mean_size": 114.1}, "RPBE against r²SCAN": {"on_each_member's_sign": {"agree": 5, "disagree": 0}, "on_each_pair's_order": {"agree": 7, "disagree": 3}, "mean_difference": -0.292, "mean_absolute_difference_as_percent_of_the_mean_size": 12.8, "mean_absolute_difference_in_changes_between_members_as_percent_of_their_mean_size": 44.8}}}, {"quantity": "the work of separation, in J/m²", "methods_and_checks": [{"for": ["HfN", "TiC", "TiN", "ZrN"], "about": "DFT at 0 K in the DFT code, on the lowest form that a search with potentials found, but for any that was set aside. r²SCAN relaxed it, and PBEsol and RPBE are single points, scaled to their own bulk volumes. The boundary has the crystal's own composition. The parted faces keep the boundary's repeat, or a small multiple of it, with no larger reconstruction, and may keep part of the boundary. A larger repeat or a further search may find a weaker cut. Our energies of conducting compounds' boundaries have no lab check, as we found no usable measurement."}, {"for": ["MgO"], "about": "DFT at 0 K in the DFT code, on the lowest form that a search with potentials found, but for any that was set aside. r²SCAN relaxed it, and HSE06 and PBEsol are single points, scaled to their own bulk volumes. The boundary has the crystal's own composition. The parted faces keep the boundary's repeat, with no larger reconstruction, and may keep part of the boundary. A larger repeat or a further search may find a weaker cut. Too few measurements could be compared to pass or fail our energies of oxides' boundaries. The mean error of r²SCAN was 0.83 J/m² for 2 loosely measured polycrystals, MgO and Al₂O₃ (45% of their size). Two or three ordered boundaries stood for each."}, {"for": ["TaC"], "about": "DFT at 0 K in the DFT code, on the lowest form that a search with potentials found, but for any that was set aside. r²SCAN relaxed it, and PBEsol and RPBE are single points, scaled to their own bulk volumes. The boundary has the crystal's own composition. The parted faces keep the boundary's repeat, with no larger reconstruction, and may keep part of the boundary. A larger repeat or a further search may find a weaker cut. Our energies of conducting compounds' boundaries have no lab check, as we found no usable measurement."}], "members": [{"member": "HfN", "r²SCAN": 2.39, "PBEsol": 2.5, "RPBE": 1.76}, {"member": "MgO", "r²SCAN": 1.76, "HSE06": 1.62, "PBEsol": 1.63}, {"member": "TaC", "r²SCAN": 3.05, "PBEsol": 3.44, "RPBE": 2.48}, {"member": "TiC", "r²SCAN": 2.75, "PBEsol": 2.98, "RPBE": 2.12}, {"member": "TiN", "r²SCAN": 2.27, "PBEsol": 2.35, "RPBE": 1.54}, {"member": "ZrN", "r²SCAN": 2.08, "PBEsol": 2.16, "RPBE": 1.47}], "agreement": {"margin": 0.04, "all methods": {"on_each_member's_sign": {"agree": 6, "disagree": 0}, "on_each_pair's_order": {"agree": 15, "disagree": 0}}, "PBEsol against r²SCAN": {"on_each_member's_sign": {"agree": 6, "disagree": 0}, "on_each_pair's_order": {"agree": 15, "disagree": 0}, "mean_difference": 0.127, "mean_absolute_difference_as_percent_of_the_mean_size": 7.1, "mean_absolute_difference_in_changes_between_members_as_percent_of_their_mean_size": 35.9}, "RPBE against r²SCAN": {"on_each_member's_sign": {"agree": 5, "disagree": 0}, "on_each_pair's_order": {"agree": 10, "disagree": 0}, "mean_difference": -0.634, "mean_absolute_difference_as_percent_of_the_mean_size": 25.3, "mean_absolute_difference_in_changes_between_members_as_percent_of_their_mean_size": 14.0}}}, {"quantity": "the excess volume, in Å³/Å²", "methods_and_checks": [{"for": ["HfN", "TiC", "TiN", "ZrN"], "about": "DFT at 0 K in the DFT code, on the lowest form that a search with potentials found, but for any that was set aside. r²SCAN relaxed it, and PBEsol and RPBE are single points, scaled to their own bulk volumes. The boundary has the crystal's own composition. The parted faces keep the boundary's repeat, or a small multiple of it, with no larger reconstruction, and may keep part of the boundary. A larger repeat or a further search may find a weaker cut. Our energies of conducting compounds' boundaries have no lab check, as we found no usable measurement."}, {"for": ["MgO"], "about": "DFT at 0 K in the DFT code, on the lowest form that a search with potentials found, but for any that was set aside. r²SCAN relaxed it, and HSE06 and PBEsol are single points, scaled to their own bulk volumes. The boundary has the crystal's own composition. The parted faces keep the boundary's repeat, with no larger reconstruction, and may keep part of the boundary. A larger repeat or a further search may find a weaker cut. Too few measurements could be compared to pass or fail our energies of oxides' boundaries. The mean error of r²SCAN was 0.83 J/m² for 2 loosely measured polycrystals, MgO and Al₂O₃ (45% of their size). Two or three ordered boundaries stood for each."}, {"for": ["TaC"], "about": "DFT at 0 K in the DFT code, on the lowest form that a search with potentials found, but for any that was set aside. r²SCAN relaxed it, and PBEsol and RPBE are single points, scaled to their own bulk volumes. The boundary has the crystal's own composition. The parted faces keep the boundary's repeat, with no larger reconstruction, and may keep part of the boundary. A larger repeat or a further search may find a weaker cut. Our energies of conducting compounds' boundaries have no lab check, as we found no usable measurement."}], "members": [{"member": "HfN", "r²SCAN": 0.75}, {"member": "MgO", "r²SCAN": 1.21}, {"member": "TaC", "r²SCAN": 0.49}, {"member": "TiC", "r²SCAN": 0.31}, {"member": "TiN", "r²SCAN": 0.65}, {"member": "ZrN", "r²SCAN": 0.7}]}]}